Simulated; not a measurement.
{"formula": "LaMnGeO5", "space_group": "P-1", "property": "Bader charges", "method": {"name": "r²SCAN+U (U = 1.7 eV on Mn), with Bader's analysis of the density", "program": "our DFT code", "known_error": "In our tests on over 100 crystals, our DFT code's and VASP's mean charges of an element differed by 0.01 e in the median, and by about 0.3 e at most, in perchlorates, where our DFT code's match a calculation with all the electrons."}, "notes": ["Sites are numbered by element in the order of the structure's list, and are given only where an element's atoms differ by 0.05 e or more.", "A Bader charge is not an oxidation state: in a salt it's usually smaller, and in an alloy it also counts how the atoms share the space.", "Our own script averages the atoms' charges, and gives any maximum of the density on a bond between two like atoms of a non-metal or metalloid to those atoms.", "The remaining notes are on the crystal's structure and ground state.", "In our tests on oxides, the gap in r²SCAN with a U missed measured ones by 0.5 eV on average, and was about as often too wide as too narrow.", "r²SCAN+U can choose the wrong magnetic order, or give one to a crystal that really has none."], "values": {"mean_charges_e": {"La": 2.23, "Mn": 1.87, "Ge": 2.42, "O": -1.3}, "charges_of_unlike_sites_e": {"O1": -1.32, "O2": -1.21, "O3": -1.3, "O4": -1.34, "O5": -1.35}, "mean_basin_volumes_Å3": {"La": 17.9, "Mn": 8.1, "Ge": 7.8, "O": 13.6}}, "structure": {"cell": {"a": 5.725, "b": 5.745, "c": 6.999, "alpha": 105.99, "beta": 99.37, "gamma": 107.07}, "sites": [["La", "2i", 0.3493, 0.6896, 0.2228], ["Mn", "1a", 0, 0, 0], ["Mn", "1b", 0, 0, 0.5], ["Ge", "2i", 0.301, 0.6635, 0.7342], ["O", "2i", 0.0645, 0.6758, 0.8672], ["O", "2i", 0.0614, 0.9145, 0.2384], ["O", "2i", 0.2612, 0.3521, 0.5754], ["O", "2i", 0.3218, 0.8691, 0.5907], ["O", "2i", 0.426, 0.2585, 0.0659]], "relaxed_in": "r²SCAN+U (U = 1.7 eV on Mn)", "starting_structure": "a calculated one from the Open Quantum Materials Database"}, "ground_state": {"method": "r²SCAN+U", "program": "our DFT code", "energy_above_hull_meV_per_atom": 0, "magnetic_order": "antiferromagnetic"}, "run_times": {"this_property": ["Our DFT code, r²SCAN+U single point with Bader charges (32 atoms, 120 k-points, spin-polarised): 2.0 min on 16 vCPUs (AMD EPYC)."]}}